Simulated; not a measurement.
{"formula": "KCdMnCl5", "space_group": "C2/c", "property": "refractive index and optical absorption", "method": {"name": "r²SCAN+U+rVV10 by independent particles, moved to HSE06's gap, without excitons, local fields, phonons or spin–orbit coupling", "program": "dft", "known_error": "We have no test on magnets, and in our tests on 54 other crystals with direct gaps over 1.2 eV, it missed the refractive index measured below the gap by 3% on average."}, "notes": ["In a magnet one shift for all transitions is crude, and those within an ion's own shell, which colour many such crystals, are missing.", "The onsets share the error of HSE06's gap. We have no test on such salts of divalent manganese, and in our tests on ten ionic halides without moments, to which it gave 4 to 6 eV, HSE06 was 1.1 to 2.6 eV narrower than the measured band gap.", "The remaining notes are on the crystal's structure and ground state.", "In our tests on five chlorides and bromides, the gap in r²SCAN with a U was up to 1.5 eV too narrow.", "r²SCAN+U+rVV10 can choose the wrong magnetic order, or give one to a crystal that really has none."], "structure": {"cell": {"a": 8.599, "b": 11.783, "c": 9.247, "beta": 111.35}, "sites": [["K", "4e", 0, 0.3483, 0.25], ["Cd", "4a", 0, 0, 0], ["Mn", "4e", 0, 0.6834, 0.25], ["Cl", "4e", 0, 0.0853, 0.25], ["Cl", "8f", 0.1243, 0.2024, 0.6126], ["Cl", "8f", 0.1824, 0.4336, 0.9498]], "relaxed_in": "r²SCAN+U+rVV10 (U = 1.7 eV on Mn)", "starting_structure": "a calculated one from the Alexandria database"}, "values": {"refractive_index_at_long_wavelengths": 1.71, "electronic_permittivity": 2.94, "refractive_index_at_589_nm": 1.74, "refractive_index_at_589_nm_by_polarisation": {"nearly perpendicular to the bc plane": 1.73, "along b": 1.74, "at 7° from c": 1.76}, "birefringence_at_long_wavelengths": 0.028, "birefringence_at_589_nm": 0.031, "abbe_number": 36, "onset_of_direct_absorption_at_1_per_μm_eV": 4.8, "onset_above_band_gap_eV": 0.22, "onset_of_direct_absorption_at_10_per_μm_eV": 5.48, "direct_absorption_at_589_nm_per_μm": 0, "efficiency_of_an_ideal_solar_cell_0.5_μm_thick_by_direct_absorption_percent": 0.0}, "ground_state": {"method": "r²SCAN+U+rVV10", "program": "dft", "energy_above_hull_meV_per_atom": 51, "magnetic_order": "antiferromagnetic"}, "notes_on_the_results": {"notes": ["Every transition is moved up by 0.77 eV, which makes the least direct gap 4.59 eV, as in HSE06. That is also its band gap.", "The transition across r²SCAN+U+rVV10's least direct gap is forbidden or nearly so: its Kane energy 2|p|²/m is under 0.01 eV. The first transition at that point whose mean Kane energy is 1 eV or more lies 1.52 eV higher.", "Some polarisation reaches 1 per μm at 4.74 eV, and at 4.94 eV all of them do, a spread of 0.21 eV. The first polarisation lies perpendicular to the bc plane and the last along b, 90° apart.", "Up to 12 eV, the mean ε₂, smoothed by 0.1 eV, has peaks of 0.63 at 5.5 eV, 2.6 at 7.3 eV and 3.8 at 9.3 eV."]}, "run_times": {"this_property": ["HSE06 single point with band energies (32 atoms, 8 k-points, bands at 4 k-points, spin-polarised): 82 s on 32 vCPUs (Intel Xeon).", "r²SCAN+U+rVV10 single point with independent-particle optics (32 atoms, 48 k-points, 24-point k-mesh for the optics, 333 bands, k·p interpolation between the k-points, spin-polarised): 5.2 min on 16 vCPUs (Intel Xeon).", "r²SCAN+U+rVV10 single point with independent-particle optics (32 atoms, 48 k-points, 1 k-point for the optics, 96 empty bands, spin-polarised): 2.0 min on 16 vCPUs (Intel Xeon).", "Together these used 2.7 vCPU-hours."]}}